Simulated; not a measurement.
{"series": "2.98 guests per nm² at the asymmetric 52.2° boundary (3 -4 0)/(2 -11 10) (Σ75) of IrAl (CsCl type)", "what_changes": "the guest", "about": "These values are gathered from the members' own records, and the series may have further members that aren't given here. A pair of members is compared in the methods that have both. The methods disagree on it if two put it in opposite orders, each by more than any stated margin, and it's otherwise too close to tell if one is within that margin. Signs are counted likewise. A percentage is null where the mean size is within the margin. Agreement between methods doesn't show that they're right.", "quantities": [{"quantity": "the added specific resistance at 300 K, in fΩ m²", "methods_and_checks": ["Plane-wave DFT, of one flat boundary in a small repeat, which r²SCAN relaxed from learned potentials' proposals. Clean, it has about 9.7 fΩ m² in r²SCAN. A resistance is from the Landauer transmission, and leaves out the perfect crystals' ballistic one. We found no usable measurement of what a known amount of an impurity adds to a boundary's resistance. On elemental metals' clean boundaries this method missed its lab check, as in earlier studies, since real polycrystals resisted up to several times as much. These energies haven't been compared with measurements."], "members": [{"member": "Al in place of Ir", "note": "The added resistance includes any change of the host's own form, which wasn't told apart from the guests' effect. Fewer than two of the independent searches ended on a form that r²SCAN puts within 0.03 J/m² of this one, so a lower one may well exist. In r²SCAN, PBEsol, LAK and PBEsol+SOC: a crystal's potential in the slab strays from its bulk's by over 0.15 eV somewhere, so the slab may be too short.", "r²SCAN": -0.08, "PBEsol": -0.31, "LAK": 0.08, "PBEsol+SOC": -0.25}, {"member": "Ir in place of Al", "note": "The added resistance includes any change of the host's own form, which wasn't told apart from the guests' effect. In r²SCAN, PBEsol, LAK and PBEsol+SOC: a crystal's potential in the slab strays from its bulk's by over 0.15 eV somewhere, so the slab may be too short.", "r²SCAN": -1.21, "PBEsol": -1.01, "LAK": -1.37, "PBEsol+SOC": -0.87}], "agreement": {"margin": 0.2, "all methods": {"on_each_member's_sign": {"agree": 1, "disagree": 0, "too_close_to_tell": 1}, "on_each_pair's_order": {"agree": 1, "disagree": 0}}, "PBEsol against r²SCAN": {"on_each_member's_sign": {"agree": 1, "disagree": 0, "too_close_to_tell": 1}, "on_each_pair's_order": {"agree": 1, "disagree": 0}, "mean_difference": -0.015, "mean_absolute_difference_as_percent_of_the_mean_size": 33.3, "mean_absolute_difference_in_changes_between_members_as_percent_of_their_mean_size": 38.1}, "LAK against r²SCAN": {"on_each_member's_sign": {"agree": 1, "disagree": 0, "too_close_to_tell": 1}, "on_each_pair's_order": {"agree": 1, "disagree": 0}, "mean_difference": 0.0, "mean_absolute_difference_as_percent_of_the_mean_size": 24.8, "mean_absolute_difference_in_changes_between_members_as_percent_of_their_mean_size": 28.3}, "PBEsol+SOC against r²SCAN": {"on_each_member's_sign": {"agree": 1, "disagree": 0, "too_close_to_tell": 1}, "on_each_pair's_order": {"agree": 1, "disagree": 0}, "mean_difference": 0.085, "mean_absolute_difference_as_percent_of_the_mean_size": 39.5, "mean_absolute_difference_in_changes_between_members_as_percent_of_their_mean_size": 45.1}}}, {"quantity": "the segregation energy from the bulk, in eV for each guest, which favours the boundary if negative", "methods_and_checks": ["Plane-wave DFT, of one flat boundary in a small repeat, which r²SCAN relaxed from learned potentials' proposals. Clean, it has about 9.7 fΩ m² in r²SCAN. A resistance is from the Landauer transmission, and leaves out the perfect crystals' ballistic one. We found no usable measurement of what a known amount of an impurity adds to a boundary's resistance. On elemental metals' clean boundaries this method missed its lab check, as in earlier studies, since real polycrystals resisted up to several times as much. These energies haven't been compared with measurements."], "members": [{"member": "Al in place of Ir", "note": "The added resistance includes any change of the host's own form, which wasn't told apart from the guests' effect. Fewer than two of the independent searches ended on a form that r²SCAN puts within 0.03 J/m² of this one, so a lower one may well exist. In r²SCAN, PBEsol, LAK and PBEsol+SOC: a crystal's potential in the slab strays from its bulk's by over 0.15 eV somewhere, so the slab may be too short.", "r²SCAN": -2.43, "PBEsol": -2.31, "RPBE": -2.23}, {"member": "Ir in place of Al", "note": "The added resistance includes any change of the host's own form, which wasn't told apart from the guests' effect. In r²SCAN, PBEsol, LAK and PBEsol+SOC: a crystal's potential in the slab strays from its bulk's by over 0.15 eV somewhere, so the slab may be too short.", "r²SCAN": -1.97, "PBEsol": -1.74, "RPBE": -1.68}], "agreement": {"margin": 0.1, "all methods": {"on_each_member's_sign": {"agree": 2, "disagree": 0}, "on_each_pair's_order": {"agree": 1, "disagree": 0}}, "PBEsol against r²SCAN": {"on_each_member's_sign": {"agree": 2, "disagree": 0}, "on_each_pair's_order": {"agree": 1, "disagree": 0}, "mean_difference": 0.175, "mean_absolute_difference_as_percent_of_the_mean_size": 8.0, "mean_absolute_difference_in_changes_between_members_as_percent_of_their_mean_size": 23.9}, "RPBE against r²SCAN": {"on_each_member's_sign": {"agree": 2, "disagree": 0}, "on_each_pair's_order": {"agree": 1, "disagree": 0}, "mean_difference": 0.245, "mean_absolute_difference_as_percent_of_the_mean_size": 11.1, "mean_absolute_difference_in_changes_between_members_as_percent_of_their_mean_size": 19.6}}}]}